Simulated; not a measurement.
{"title": "Selective deposition: RuO₄ [ruthenium tetroxide] on a layer of the inhibitor SiMe₂(nBu)(NMe₂) [butyl(dimethylamino)dimethylsilane] on amorphous SiO₂ with 4.1 OH per nm²", "layer": {"each_molecule_binds_by": "SiMe₂(nBu)(NMe₂) + H* → SiC₆H₁₅* + C₂H₇N", "molecules_in_the_full_cell": 3, "molecules_per_nm2": 2.1, "note": "The layer is taken as given here, whether or not it would form and last at a process's temperature."}, "notation": "A star marks what is bound to the surface, and an inhibitor's group is written as its formula in square brackets.", "series": [{"series": "Selective deposition: RuO₄ [ruthenium tetroxide] on a layer of SiMe₂(nBu)(NMe₂) [butyl(dimethylamino)dimethylsilane] on each surface", "what_changes": "the surface"}, {"series": "Selective deposition: each precursor on a layer of SiMe₂(nBu)(NMe₂) [butyl(dimethylamino)dimethylsilane] on amorphous SiO₂ with 4.1 OH per nm²", "what_changes": "the precursor"}, {"series": "Selective deposition: RuO₄ [ruthenium tetroxide] on a layer of each inhibitor on amorphous SiO₂ with 4.1 OH per nm²", "what_changes": "the inhibitor"}], "method": {"slab": "The slab was cut from a glass that the learned potential PET-MAD-S 1.6 quenched from the melt, and that r²SCAN+rVV10 relaxed to zero stress. Its lower part is held, and the cut bonds there are capped with H or OH. That potential chose which silanols to condense, and annealed the top, and r²SCAN+rVV10 then chose among several forms. Learned potentials proposed the layer's packing. For this record DFT relaxed all but the 34 held atoms of the slab's 164 (Si₃₂C₁₈H₅₄O₆₀), in a periodic cell of 12.05 by 12.04 Å at 91° (1.45 nm²) that is 27.5 Å high. Those atoms and that height are the full layer's.", "dft": "Plane-wave PAW DFT, with a cutoff of 540 eV (around which the plane waves fade out), the Γ point alone, Gaussian smearing of 0.01 eV and a dipole correction. Each gas is one molecule in a box, at the same cutoff. Structures were converged on r²SCAN+rVV10's own forces, to 0.05 eV/Å, or at worst 0.1, unless a doubt says otherwise, by our optimiser, in which a learned potential only chooses the next point. Each energy is then a single point with a search for lower electronic states, magnetic ones included. The values in HSE06-D3(BJ), optB88-vdW and rev-vdW-DF2 are such single points on r²SCAN+rVV10's structures, and not those methods' own minima or saddles.", "search": "The structures were proposed by the potential PET-MAD (PET-MAD-S 1.6, learned from r²SCAN without spin), with D3(BJ) added. For binding, the whole precursor was dropped on the layer from up to 32 starts, and the lowest were briefly annealed with the layer. A reaction's own start counts as bound too, unless the potential's way in to it has a hump that would hinder it. A lower start behind such a hump is noted, or listed as a reaction if it binds by over 1.8 eV. Each search's energies count from the lowest, in DFT, of a few forms of the layer alone, among them any lower one that it had itself made. These reactions were searched, unless a note says otherwise: the sort that is fastest on the clean face and up to two others, at the roomiest places that the layer leaves, and the likeliest of a few sorts of attack on the inhibitor. For each, the precursor was lowered into the layer from up to 32 starts, held with its bonds half made, and annealed. The lowest structures were climbed to saddles, or scanned along those bonds. Where the top was low, the precursor was also drawn back out by stages, to look for a higher point on its way in. DFT then converged the best path's top and its products, but didn't follow the path between them. A saddle has a negative curvature in DFT along the reacting bonds, and may have soft unstable motions besides. Where none was reached, the top is a structure that springs held, without the springs' energy, which can lie above or below the true saddle. Where the way in has a top too, the values are for the one whose free energy at 500 K is estimated to be higher, and each rate takes whichever is higher by its own method and temperature. A second learned potential also annealed some of the best structures, and its structure is used where DFT found that clearly lower. A lower pose or path, or another reaction altogether, may exist.", "states": "All of these are r²SCAN+rVV10's, unless a key names another method. An atom's number is its place in the cell, and a bonded neighbour is any atom within about 1.3 times the sum of the covalent radii, which at a saddle can be a mere contact. Energies count from the surface before the step, with any arriving gas far away. Atoms' moments are Hirshfeld's. A slab's gap and edges are those of the whole thin slab at its k-points, surface states and underside included, so they aren't the material's own. The dipole is the whole cell's, and is positive where its positive end is on top. The room above a site is the mean distance to the inhibitors' nearest heavy atom from points 1.5, 3 and 4.5 Å above it, each counted up to 6 Å. Positions are those of the precursor and the atoms that hold it, with the vacuum along +z.", "rates": "Rates are by transition-state theory, from each named method's energies on r²SCAN+rVV10's structures, with a value for each temperature. The spread is the range of the methods' logarithms. rev-vdW-DF2 and optB88-vdW are close kin, so their agreement shows little. Gases are ideal, with their translation, rigid rotation, symmetry number and spin. Calculated vibrations are r²SCAN+rVV10's harmonic ones, of the whole molecule and of the surface's light atoms that it engages. A small imaginary one counts as real, and any under 50 cm⁻¹ is raised to that. Vibrations from the clean face are r²SCAN+rVV10's harmonic ones for the same sort of state without the inhibitor, so they leave out any entropy that crowding takes. Estimated vibrations come from a rule of ours, which turns a gas's rigid motions into soft vibrations and is fitted to calculated ones, so their prefactors are only typical ones. On 919 calculated states, most of them outside that fit, it misses the free energy's thermal part by 12% on average (about 13-fold in a rate at 280 °C), and by far more with bulky ligands, so it's shifted to match a like calculated state where there is one. Every site is taken to cover 0.2 nm², to match the calculated one, to ignore its neighbours and to trap each molecule that strikes it while it's empty. Desorption follows from that by detailed balance. “At once” marks a constant over kT/h, about 10¹³ s⁻¹, where this theory fails and no spread is given. A reaction's rate is how fast an unreacted site is converted for good, if that were its only reaction. A product can fall back until its by-product leaves, or until a further step uses it up, which is assumed to take a second. Only the time that a site spends unreacted is counted, so a rate can exceed that step's. The rate includes the wait for a molecule, so it can't exceed the collisions, and methods that all reach that limit may still differ on the barrier. Tunnelling, other conformers and a weakly bound molecule's free gliding are left out, so the spread isn't the whole error. These are single steps on an ideal face, and not rates of growth."}, "known_errors": ["This method's transition states missed our check against measurements: r²SCAN+rVV10 put 18 of 19, mostly of small molecules on silicon and metals, lower against the gas than experiments do, and was off by 0.38 eV on average (76% of their mean size, or 3.7 decades in a rate at 250 °C), and rev-vdW-DF2 by 0.30 eV (59%). A second check judged r²SCAN+rVV10's mean errors by pass marks that we fixed beforehand. Its measurements are mostly of small molecules, and its desorptions mostly of weakly bound ones, near 200 K. The 55 free-energy barriers to desorption from metals were 22% off, mostly too high, which passes, but is no better than guessing one value for all (rev-vdW-DF2 was 30% off, mostly too low, and misses). Without Au and Ag r²SCAN+rVV10's error is 32%, which would miss. The 31 on bare oxides and graphite were 18% off, which passes (rev-vdW-DF2 was 29% off, and misses). The 20 prefactors of desorption were 1.5 decades off, mostly too high, which only just passes, but is no better than guessing one value for all. The 16 free-energy barriers to a first reaction on metals were 26% off, mostly too low, which misses (rev-vdW-DF2 was 26% off, mostly too low, and misses). The 14 free-energy barriers to a layer's decomposition on metals were 51% off, mostly too high, which misses, and is no better than guessing one value for all (rev-vdW-DF2 was 50% off, and misses). The worst was four times too high, in a perfect layer that left its fragments no free site, and 3 more layers gave no value. The 10 chances that a precursor reacts at a collision were 4.2 decades off, too high in 8, which misses, and is no better than guessing one value for all (rev-vdW-DF2 was 4.0 decades off, too high in 8, and misses). About half of those references are our estimates from the dose that saturates a face, whereas the calculation is for its best site. The 12 chances that H₂ or CH₄ reacts at a collision with a metal were 1.6 decades off, too high in 12, which passes (rev-vdW-DF2 was 1.0 decades off, too high in 10, and passes). The 43 full layers' densities were 27% off, which misses. On metals the outcome was right for 42 of 43 molecules that react on heating, and 18 of 27 that leave whole, which misses. Another 5 of its slowest cases hadn't ended. No rate was checked for a precursor of Mo, Ru or Hf, on a native oxide, or for any precursor on a layer.", "The layer is one packing in a small periodic cell, on an ideal slab, and a missing molecule repeats in every cell. A real layer has a range of gaps, and boundaries and dirt, and can spread aside to make room. A co-reactant can also change it, as by hydrolysing a silane's remaining ligands. So these numbers don't say whether a real film grows. No barrier in a layer has been checked against a measurement.", "Forty cases on layers were searched again, from another seed and with twice the effort. In r²SCAN+rVV10, 76 bound states moved by 0.06 eV on average (5% of the binding), and three were lower by 0.2 to 0.9 eV. 126 reactions' tops moved by 0.15 eV (13% of their mean distance from the gas's level): 12 were lower by 0.2 to 1.3 eV, and 14 higher by 0.2 to 1.0. So the fastest rate at 250 °C moved over a hundredfold on 17 of 75 faces. Both searches share their potentials and their rules for sites, and can miss the same path.", "Outside the rates, energies are electronic ones, extrapolated to no smearing, with no zero-point, thermal or entropy terms and no spin–orbit coupling. They hold for this slab and coverage, and the slab's size wasn't varied for this case.", "These are calculated steps on ideal slabs, and no forecast of whether or where a film grows, even where the methods agree. A rule that we built on such steps called 22 of 50 published cases of selective deposition rightly (44%), where always saying “no selectivity” gets 25.", "The SiO₂ slab isn't in its lowest form. The values here count from the slab as it was prepared, unless they say otherwise."], "doubts": ["This is one patch of 1.5 nm² of one glass, whose sites differ from each other and from other patches'. It has strained small rings, and hollows about 5 Å deep."], "on_the_full_layer": {"the_layer_alone": {"room_above_the_roomiest_site_Å": 2.8, "gap_eV": {"r²SCAN+rVV10": 5.31, "HSE06-D3(BJ)": 6.2}, "band_edges_from_the_vacuum_eV": {"r²SCAN+rVV10": {"highest_filled": -6.6, "lowest_empty": -1.29}, "HSE06-D3(BJ)": {"highest_filled": -7.23, "lowest_empty": -1.03}}, "dipole_e_Å": -0.02}, "binding": {"value": {"quantity": "adsorption energy of the whole precursor, which is negative where it binds", "eV": {"r²SCAN+rVV10": -0.6, "HSE06-D3(BJ)": -0.64, "optB88-vdW": -0.68, "rev-vdW-DF2": -0.49}, "agreement": "The slab's 4 methods with dispersion agree on the sign, and span 0.19 eV, or 32% of r²SCAN+rVV10's value."}, "held_by": "no bond or hydrogen bond, going by distances", "shortest_distances_Å": {"its Ru to the face's O": 3.05}, "height_of_its_Ru_above_the_undisturbed_layer's_highest_heavy_atom_Å": -1.9, "bader_charge_of_the_bound_molecule_e": -0.06}, "reactions": [{"sort": "addition of the face's O–H to its oxo ligand", "equation": "O–H* + RuO₄ → O–RuO₃(OH)*", "outcome": "DFT converged a saddle, which in the learned potential leads from the whole precursor to the products. On the way in between the inhibitors, the potential found no hump that lay above both its own top of the reaction and a level 1.1 eV under the gas.", "values": [{"quantity": "energy of the saddle, from the layer and the gas apart", "eV": {"r²SCAN+rVV10": 0.99, "HSE06-D3(BJ)": 1.12, "optB88-vdW": 0.89, "rev-vdW-DF2": 1.04}, "agreement": "The slab's 4 methods with dispersion agree on the sign, and span 0.23 eV, or 23% of r²SCAN+rVV10's value."}, {"quantity": "barrier, from the bound precursor to the saddle", "eV": {"r²SCAN+rVV10": 1.59, "HSE06-D3(BJ)": 1.76, "optB88-vdW": 1.57, "rev-vdW-DF2": 1.54}, "agreement": "The slab's 4 methods with dispersion span 0.22 eV, or 14% of r²SCAN+rVV10's value."}, {"quantity": "that top less the same reaction's on the clean face, each from its own reactants apart, in its own cell and at its own best site, which needn't be the same one", "eV": {"r²SCAN+rVV10": 0.35, "HSE06-D3(BJ)": 0.32, "optB88-vdW": 0.36, "rev-vdW-DF2": 0.33}, "agreement": "The slab's 4 methods with dispersion agree on the sign, and span 0.04 eV, or 11% of r²SCAN+rVV10's value."}, {"quantity": "reaction energy with all the products on the surface, from the layer and the gas apart", "eV": {"r²SCAN+rVV10": 0.76, "HSE06-D3(BJ)": 0.88, "optB88-vdW": 0.71, "rev-vdW-DF2": 0.88}, "agreement": "The slab's 4 methods with dispersion agree on the sign, and span 0.17 eV, or 22% of r²SCAN+rVV10's value."}], "states": [{"state": "the reaction's top", "energy_eV": 0.99, "lengths_Å": {"H97–O167": 1.07, "Ru165–O96": 2.33, "O96–H97": 1.43}, "height_of_its_Ru_above_the_undisturbed_layer's_highest_heavy_atom_Å": -2.3, "bonded_neighbours_Å": {"O96": "Si74 1.62, Ru165 2.33", "H97": "O167 1.07", "Ru165": "O168 1.68, O169 1.68, O166 1.68, O167 1.81, O96 2.33", "O167": "H97 1.07, Ru165 1.81"}, "bader_charges_e": {"O96": -1.44, "H97": 0.64, "Ru165": 2.41, "O167": -0.87}, "gap_eV": {"r²SCAN+rVV10": 0.22, "HSE06-D3(BJ)": 0.81}, "dipole_e_Å": 0.14}, {"state": "the products on the surface", "energy_eV": 0.76, "lengths_Å": {"H97–O167": 0.97, "Ru165–O96": 2.05, "O96–H97": 2.02}, "height_of_its_Ru_above_the_undisturbed_layer's_highest_heavy_atom_Å": -2.5, "bonded_neighbours_Å": {"O96": "Si74 1.63, Ru165 2.05", "H97": "O167 0.97", "Ru165": "O168 1.68, O169 1.68, O166 1.69, O167 1.90, O96 2.05", "O167": "H97 0.97, Ru165 1.90"}, "bader_charges_e": {"O96": -1.38, "H97": 0.61, "Ru165": 2.44, "O167": -0.93}, "gap_eV": {"r²SCAN+rVV10": 0.41, "HSE06-D3(BJ)": 1.13}, "dipole_e_Å": -0.03}]}, {"sort": "an attack at a C–H bond of the inhibitor's, whose carbon is bonded to C", "equation": "[C₆H₁₄Si]H* + RuO₄ → [C₆H₁₄Si]ORuO₂(OH)*"}], "rates": {"celsius": [150, 250, 350], "gas_pressure_Pa": 10, "log10_collisions_with_a_site_per_second": [4.3, 4.3, 4.2], "the_whole_molecule": {"vibrations": "estimated", "entropy_of_adsorption_J_per_mol_K_at_250_C_and_1_bar": -141, "desorption": {"log10_prefactor_per_second_at_250_C": 15.4, "arrhenius_activation_energy_eV_at_250_C": {"r²SCAN+rVV10": 0.49, "rev-vdW-DF2": 0.38, "optB88-vdW": 0.57, "HSE06-D3(BJ)": 0.52}, "log10_rate_constant_per_second": {"r²SCAN+rVV10": [9.5, 10.7, 11.4], "rev-vdW-DF2": [10.8, 11.7, 12.3], "optB88-vdW": [8.6, 9.9, 10.8], "HSE06-D3(BJ)": [9.2, 10.4, 11.2], "spread": [2.2, 1.8, 1.5]}}, "log10_share_of_sites_taken_if_it_did_not_react": {"r²SCAN+rVV10": [-5.2, -6.4, -7.2], "rev-vdW-DF2": [-6.5, -7.5, -8.1], "optB88-vdW": [-4.3, -5.7, -6.6], "HSE06-D3(BJ)": [-4.9, -6.1, -6.9], "spread": [2.2, 1.8, 1.5]}}, "reactions": [{"equation": "O–H* + RuO₄ → O–RuO₃(OH)*", "note": "By r²SCAN+rVV10 at 150 °C its product mostly falls back, so its rate rests on the assumed further step, and would be higher if that is quicker.", "vibrations": "from the clean face and estimated", "over_its_transition_state_from_the_bound_molecule": {"log10_prefactor_per_second_at_250_C": 11.2, "log10_rate_constant_per_second": {"r²SCAN+rVV10": [-6.0, -2.7, -0.5], "rev-vdW-DF2": [-5.3, -2.2, 0.0], "optB88-vdW": [-5.8, -2.5, -0.3], "HSE06-D3(BJ)": [-8.0, -4.3, -1.8], "spread": [2.7, 2.1, 1.8]}}, "log10_rate_per_site_per_second_if_it_were_the_only_reaction": {"r²SCAN+rVV10": [-22.1, -20.2, -18.9], "rev-vdW-DF2": [-23.6, -21.4, -19.9], "optB88-vdW": [-21.5, -19.7, -18.5], "HSE06-D3(BJ)": [-23.5, -21.4, -19.9], "spread": [2.1, 1.7, 1.4]}}, {"equation": "[C₆H₁₄Si]H* + RuO₄ → [C₆H₁₄Si]ORuO₂(OH)*, where the inhibitor's group is in square brackets", "note": "By r²SCAN+rVV10 at 350 °C its product mostly falls back, so its rate rests on the assumed further step, and would be higher if that is quicker.", "vibrations": "calculated and estimated", "over_its_transition_state_from_the_bound_molecule": {"log10_prefactor_per_second_at_250_C": 12.7, "arrhenius_activation_energy_eV_at_250_C": {"r²SCAN+rVV10": 0.97, "rev-vdW-DF2": 0.88, "optB88-vdW": 0.96, "HSE06-D3(BJ)": 0.89}, "log10_rate_constant_per_second": {"r²SCAN+rVV10": [1.2, 3.4, 4.9], "rev-vdW-DF2": [2.2, 4.2, 5.6], "optB88-vdW": [1.2, 3.4, 4.9], "HSE06-D3(BJ)": [2.1, 4.1, 5.5], "spread": [1.0, 0.8, 0.7]}}, "log10_reverse_rate_constant_per_second": {"r²SCAN+rVV10": [-5.4, -1.8, 0.6], "rev-vdW-DF2": [-2.0, 0.9, 2.9], "optB88-vdW": [-2.2, 0.7, 2.8], "HSE06-D3(BJ)": [-12.9, -7.9, -4.5], "spread": [10.9, 8.8, 7.4]}, "log10_rate_of_first_reaching_its_product_per_site_per_second": {"r²SCAN+rVV10": [-4.1, -3.1, -2.3], "rev-vdW-DF2": [-4.3, -3.3, -2.5], "optB88-vdW": [-3.1, -2.3, -1.7], "HSE06-D3(BJ)": [-2.7, -2.0, -1.4], "spread": [1.6, 1.3, 1.1]}, "log10_rate_per_site_per_second_if_it_were_the_only_reaction": {"r²SCAN+rVV10": [-4.1, -3.1, -3.1], "rev-vdW-DF2": [-4.3, -4.2, -5.4], "optB88-vdW": [-3.1, -3.1, -4.5], "HSE06-D3(BJ)": [-2.7, -2.0, -1.4], "spread": [1.6, 2.2, 4.0]}}]}}, "on_the_layer_with_one_molecule_missing": {"the_layer_alone": {"room_above_the_roomiest_site_Å": 4.7, "gap_eV": {"r²SCAN+rVV10": 5.37, "HSE06-D3(BJ)": 6.22}, "band_edges_from_the_vacuum_eV": {"r²SCAN+rVV10": {"highest_filled": -6.68, "lowest_empty": -1.32}, "HSE06-D3(BJ)": {"highest_filled": -7.31, "lowest_empty": -1.1}}, "dipole_e_Å": -0.02}, "binding": {"value": {"quantity": "adsorption energy of the whole precursor, which is negative where it binds", "eV": {"r²SCAN+rVV10": -0.55, "HSE06-D3(BJ)": -0.57, "optB88-vdW": -0.58, "rev-vdW-DF2": -0.39}, "agreement": "The slab's 4 methods with dispersion agree on the sign, and span 0.19 eV, or 35% of r²SCAN+rVV10's value."}, "held_by": "no bond or hydrogen bond, going by distances", "shortest_distances_Å": {"its Ru to the face's O": 3.22}, "height_of_its_Ru_above_the_undisturbed_layer's_highest_heavy_atom_Å": -3.0, "bader_charge_of_the_bound_molecule_e": -0.03}, "reactions": [{"sort": "addition of the face's O–H to its oxo ligand", "equation": "O–H* + RuO₄ → O–RuO₃(OH)*", "outcome": "DFT converged a saddle, which in the learned potential leads from the whole precursor to the products. On the way in between the inhibitors, the potential found no hump that lay above both its own top of the reaction and a level 1.1 eV under the gas.", "values": [{"quantity": "energy of the saddle, from the layer and the gas apart", "eV": {"r²SCAN+rVV10": 0.94, "HSE06-D3(BJ)": 1.15, "optB88-vdW": 0.94, "rev-vdW-DF2": 1.02}, "agreement": "The slab's 4 methods with dispersion agree on the sign, and span 0.21 eV, or 22% of r²SCAN+rVV10's value."}, {"quantity": "barrier, from the bound precursor to the saddle", "eV": {"r²SCAN+rVV10": 1.49, "HSE06-D3(BJ)": 1.72, "optB88-vdW": 1.53, "rev-vdW-DF2": 1.4}, "agreement": "The slab's 4 methods with dispersion span 0.32 eV, or 21% of r²SCAN+rVV10's value."}, {"quantity": "that top less the same reaction's on the clean face, each from its own reactants apart, in its own cell and at its own best site, which needn't be the same one", "eV": {"r²SCAN+rVV10": 0.3, "HSE06-D3(BJ)": 0.34, "optB88-vdW": 0.41, "rev-vdW-DF2": 0.31}, "agreement": "The slab's 4 methods with dispersion agree on the sign, and span 0.11 eV, or 37% of r²SCAN+rVV10's value."}, {"quantity": "reaction energy with all the products on the surface, from the layer and the gas apart", "eV": {"r²SCAN+rVV10": 0.81, "HSE06-D3(BJ)": 0.96, "optB88-vdW": 0.8, "rev-vdW-DF2": 0.9}, "agreement": "The slab's 4 methods with dispersion agree on the sign, and span 0.16 eV, or 20% of r²SCAN+rVV10's value."}], "notes": ["In HSE06-D3(BJ) the atoms' moments differ much from r²SCAN+rVV10's in the products on the surface."], "states": [{"state": "the reaction's top", "energy_eV": 0.94, "lengths_Å": {"H96–O145": 1.12, "Ru144–O97": 2.24, "O95–H96": 1.31, "H98–O95": 1.08, "O97–H98": 1.35}, "height_of_its_Ru_above_the_undisturbed_layer's_highest_heavy_atom_Å": -2.6, "bonded_neighbours_Å": {"O95": "H98 1.08, Si72 1.63", "H96": "O145 1.12", "O97": "Si74 1.61, Ru144 2.24", "H98": "O95 1.08", "Ru144": "O148 1.68, O146 1.68, O147 1.69, O145 1.82, O97 2.24", "O145": "H96 1.12, Ru144 1.82"}, "bader_charges_e": {"O95": -1.48, "H96": 0.66, "O97": -1.46, "H98": 0.66, "Ru144": 2.44, "O145": -0.93}, "gap_eV": {"r²SCAN+rVV10": 0.55, "HSE06-D3(BJ)": 1.11}, "dipole_e_Å": -0.11}, {"state": "the products on the surface", "energy_eV": 0.81, "lengths_Å": {"H96–O145": 0.99, "Ru144–O97": 2.05, "O95–H96": 1.73, "H98–O95": 0.98, "O97–H98": 1.65}, "height_of_its_Ru_above_the_undisturbed_layer's_highest_heavy_atom_Å": -2.6, "bonded_neighbours_Å": {"O95": "H98 0.98, Si72 1.62", "H96": "O145 0.99", "O97": "Si74 1.62, Ru144 2.05", "H98": "O95 0.98", "Ru144": "O148 1.68, O146 1.68, O147 1.69, O145 1.91, O97 2.05", "O145": "H96 0.99, Ru144 1.91"}, "bader_charges_e": {"O95": -1.49, "H96": 0.64, "O97": -1.37, "H98": 0.64, "Ru144": 2.44, "O145": -1.01}, "gap_eV": {"r²SCAN+rVV10": 0.49, "HSE06-D3(BJ)": 1.1}, "dipole_e_Å": -0.15}]}, {"sort": "an attack at a C–H bond of the inhibitor's, whose carbon is bonded to C and Si", "equation": "[C₆H₁₄Si]H* + RuO₄ → [C₆H₁₄Si]ORuO₂(OH)*", "outcome": "DFT converged a saddle, which in the learned potential leads from the whole precursor to the products. On the way in between the inhibitors, the potential found no hump that lay above both its own top of the reaction and a level 1.1 eV under the gas.", "values": [{"quantity": "energy of the saddle, from the layer and the gas apart", "eV": {"r²SCAN+rVV10": 0.6, "HSE06-D3(BJ)": 0.58, "optB88-vdW": 0.56, "rev-vdW-DF2": 0.66}, "agreement": "The slab's 4 methods with dispersion agree on the sign, and span 0.10 eV, or 17% of r²SCAN+rVV10's value."}, {"quantity": "barrier, from the bound precursor to the saddle", "eV": {"r²SCAN+rVV10": 1.15, "HSE06-D3(BJ)": 1.15, "optB88-vdW": 1.14, "rev-vdW-DF2": 1.05}, "agreement": "The slab's 4 methods with dispersion span 0.10 eV, or 9% of r²SCAN+rVV10's value."}, {"quantity": "reaction energy with all the products on the surface, from the layer and the gas apart", "eV": {"r²SCAN+rVV10": -1.09, "HSE06-D3(BJ)": -1.78, "optB88-vdW": -0.91, "rev-vdW-DF2": -0.81}, "agreement": "The slab's 4 methods with dispersion agree on the sign, and span 0.97 eV, or 89% of r²SCAN+rVV10's value."}], "states": [{"state": "the reaction's top", "energy_eV": 0.6, "lengths_Å": {"H121–O145": 1.18, "C112–O146": 2.5, "C112–H121": 1.38}, "height_of_its_Ru_above_the_undisturbed_layer's_highest_heavy_atom_Å": -1.0, "bonded_neighbours_Å": {"C112": "H120 1.09, H121 1.38, C111 1.49, Si100 1.88", "H121": "O145 1.18, C112 1.38", "O145": "H121 1.18, Ru144 1.78", "O146": "Ru144 1.75"}, "bader_charges_e": {"C112": -0.77, "H121": 0.38, "O145": -0.77, "O146": -0.78}, "gap_eV": {"r²SCAN+rVV10": 1.31, "HSE06-D3(BJ)": 2.31}, "dipole_e_Å": -0.42}, {"state": "the products on the surface", "energy_eV": -1.09, "lengths_Å": {"H121–O145": 0.97, "C112–O146": 1.45, "C112–H121": 3.7}, "height_of_its_Ru_above_the_undisturbed_layer's_highest_heavy_atom_Å": -0.8, "bonded_neighbours_Å": {"C112": "H120 1.10, O146 1.45, C111 1.53, Si100 1.90", "H121": "O145 0.97", "O145": "H121 0.97, Ru144 1.89", "O146": "C112 1.45, Ru144 1.87"}, "bader_charges_e": {"C112": -0.22, "H121": 0.57, "O145": -0.98, "O146": -0.95}, "gap_eV": {"r²SCAN+rVV10": 1.53, "HSE06-D3(BJ)": 2.63}, "dipole_e_Å": -0.21}], "positions_Å": {"the reaction's top": "Si100 11.71 5.09 17.46; C111 13.18 2.49 17.31; C112 11.89 3.23 17.30; H120 11.28 2.95 16.45; H121 11.44 3.00 18.59; Ru144 9.52 1.96 19.48; O145 11.10 2.76 19.69; O146 9.71 2.08 17.74; O147 9.58 0.35 19.97; O148 8.27 2.95 20.00"}}], "rates": {"celsius": [150, 250, 350], "gas_pressure_Pa": 10, "log10_collisions_with_a_site_per_second": [4.3, 4.3, 4.2], "the_whole_molecule": {"vibrations": "estimated", "entropy_of_adsorption_J_per_mol_K_at_250_C_and_1_bar": -141, "desorption": {"log10_prefactor_per_second_at_250_C": 15.4, "arrhenius_activation_energy_eV_at_250_C": {"r²SCAN+rVV10": 0.44, "rev-vdW-DF2": 0.27, "optB88-vdW": 0.47, "HSE06-D3(BJ)": 0.46}, "log10_rate_constant_per_second": {"r²SCAN+rVV10": [10.2, 11.2, 11.9], "rev-vdW-DF2": [12.1, 12.8, "at once"], "optB88-vdW": [9.8, 10.9, 11.6], "HSE06-D3(BJ)": [9.9, 11.0, 11.7], "spread": [2.3, 1.9, null]}}, "log10_share_of_sites_taken_if_it_did_not_react": {"r²SCAN+rVV10": [-5.9, -6.9, -7.6], "rev-vdW-DF2": [-7.8, -8.5, -9.0], "optB88-vdW": [-5.5, -6.6, -7.4], "HSE06-D3(BJ)": [-5.6, -6.7, -7.4], "spread": [2.3, 1.9, 1.6]}}, "reactions": [{"equation": "O–H* + RuO₄ → O–RuO₃(OH)*", "note": "By r²SCAN+rVV10 at 150 °C its product mostly falls back, so its rate rests on the assumed further step, and would be higher if that is quicker.", "vibrations": "from the clean face and estimated", "over_its_transition_state_from_the_bound_molecule": {"log10_prefactor_per_second_at_250_C": 11.2, "log10_rate_constant_per_second": {"r²SCAN+rVV10": [-4.7, -1.7, 0.4], "rev-vdW-DF2": [-3.7, -0.9, 1.1], "optB88-vdW": [-5.2, -2.1, 0.1], "HSE06-D3(BJ)": [-7.5, -3.9, -1.5], "spread": [3.8, 3.0, 2.6]}}, "log10_rate_per_site_per_second_if_it_were_the_only_reaction": {"r²SCAN+rVV10": [-22.7, -20.7, -19.3], "rev-vdW-DF2": [-23.8, -21.6, -20.1], "optB88-vdW": [-22.6, -20.6, -19.2], "HSE06-D3(BJ)": [-24.5, -22.2, -20.5], "spread": [1.9, 1.6, 1.3]}}, {"equation": "[C₆H₁₄Si]H* + RuO₄ → [C₆H₁₄Si]ORuO₂(OH)*, where the inhibitor's group is in square brackets", "vibrations": "calculated and estimated", "over_its_transition_state_from_the_bound_molecule": {"log10_prefactor_per_second_at_250_C": 12.1, "arrhenius_activation_energy_eV_at_250_C": {"r²SCAN+rVV10": 1.02, "rev-vdW-DF2": 0.91, "optB88-vdW": 1.01, "HSE06-D3(BJ)": 1.02}, "log10_rate_constant_per_second": {"r²SCAN+rVV10": [-0.1, 2.2, 3.8], "rev-vdW-DF2": [1.2, 3.3, 4.7], "optB88-vdW": [0.0, 2.3, 3.9], "HSE06-D3(BJ)": [-0.1, 2.2, 3.8], "spread": [1.3, 1.1, 0.9]}}, "log10_reverse_rate_constant_per_second": {"r²SCAN+rVV10": [-5.8, -2.3, 0.1], "rev-vdW-DF2": [-3.2, -0.1, 1.9], "optB88-vdW": [-3.2, -0.2, 1.9], "HSE06-D3(BJ)": [-13.8, -8.7, -5.3], "spread": [10.6, 8.6, 7.2]}, "log10_chance_that_a_colliding_molecule_reacts_before_it_leaves": {"r²SCAN+rVV10": [-10.3, -9.0, -8.4], "rev-vdW-DF2": [-10.9, -9.8, -10.5], "optB88-vdW": [-9.8, -8.8, -9.6], "HSE06-D3(BJ)": [-10.0, -8.7, -7.8], "spread": [1.1, 1.1, 2.7]}, "log10_rate_per_site_per_second_if_it_were_the_only_reaction": {"r²SCAN+rVV10": [-6.0, -4.7, -4.2], "rev-vdW-DF2": [-6.6, -5.5, -6.2], "optB88-vdW": [-5.5, -4.5, -5.4], "HSE06-D3(BJ)": [-5.7, -4.5, -3.6], "spread": [1.1, 1.0, 2.6]}}]}}, "run_times": ["annealing of the layer with the learned potential PET-MAD and D3(BJ), 2 runs (143 to 164 atoms): 927 to 1,098 s each on 16 vCPUs (AMD EPYC).", "search for the precursor's poses on the layer with the learned potential PET-MAD and D3(BJ), 2 runs (148 to 169 atoms): 779 to 939 s each on 16 vCPUs (AMD EPYC).", "search for the precursor's reaction in the layer with the learned potential PET-MAD and D3(BJ), 4 runs (148 to 169 atoms): 2,128 to 2,922 s each on 16 vCPUs (AMD EPYC).", "r²SCAN+rVV10 relaxation of a molecule in the DFT code, with the learned potential PET-MAD choosing the steps (5 atoms): 27 s on 8 vCPUs (AMD EPYC).", "r²SCAN+rVV10 single point of a molecule in the DFT code, with a search for lower electronic states (5 atoms): 35 s on 8 vCPUs (AMD EPYC).", "r²SCAN+rVV10 relaxation, with the learned potential PET-MAD choosing the steps, 20 runs (143 to 169 atoms): 23 to 371 s each on 16 vCPUs (AMD EPYC, Intel Xeon).", "anneals by molecular dynamics, and relaxations with a learned potential, and not DFT, 8 runs (148 to 169 atoms): 119 to 260 s each on one shared H100.", "r²SCAN+rVV10 single point, with a search for lower electronic states, 12 runs (143 to 169 atoms): 50 to 494 s each on 16 vCPUs (AMD EPYC, Intel Xeon).", "r²SCAN+rVV10 search for a saddle in the DFT code, with the learned potential PET-MAD choosing the steps, 8 runs (148 to 169 atoms): 98 to 494 s each on 16 vCPUs (AMD EPYC, Intel Xeon).", "rev-vdW-DF2 single point, with a search for lower electronic states, 2 runs (143 to 164 atoms): 46 to 147 s each on 16 vCPUs (AMD EPYC, Intel Xeon).", "optB88-vdW single point, with a search for lower electronic states, 2 runs (143 to 164 atoms): 48 to 103 s each on 16 vCPUs (AMD EPYC, Intel Xeon).", "HSE06-D3(BJ) single point, with a search for lower electronic states, 2 runs (143 to 164 atoms): 325 to 497 s each on 16 vCPUs (Intel Xeon).", "rev-vdW-DF2 single point of a molecule in the DFT code, with a search for lower electronic states (5 atoms): 14 s on 8 vCPUs (AMD EPYC).", "optB88-vdW single point of a molecule in the DFT code, with a search for lower electronic states (5 atoms): 13 s on 8 vCPUs (AMD EPYC).", "HSE06-D3(BJ) single point of a molecule in the DFT code, with a search for lower electronic states (5 atoms): 16 s on 8 vCPUs (AMD EPYC).", "rev-vdW-DF2 single points on 5 structures in the DFT code, with a search for lower electronic states, 2 runs (148 to 169 atoms): 388 to 519 s each on 16 vCPUs (AMD EPYC).", "optB88-vdW single points on 5 structures in the DFT code, with a search for lower electronic states, 2 runs (148 to 169 atoms): 360 to 1,036 s each on 16 vCPUs (AMD EPYC, Intel Xeon).", "HSE06-D3(BJ) single points on 5 structures in the DFT code, with a search for lower electronic states, 2 runs (148 to 169 atoms): 1,945 to 3,366 s each on 16 vCPUs (AMD EPYC, Intel Xeon).", "r²SCAN+rVV10 force constants by finite differences in the DFT code, 4 runs (143 to 169 atoms): 423 to 1,995 s each on 16 vCPUs (AMD EPYC, Intel Xeon).", "r²SCAN+rVV10 force constants by finite differences in the DFT code (5 atoms): 96 s on 8 vCPUs (AMD EPYC)."]}